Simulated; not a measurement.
{"formula": "Gd6Al2SiS14", "space_group": "P3", "property": "relaxed structure and formation energy", "method": {"name": "r²SCAN", "program": "dft", "known_error": "On compounds other than oxides and halides in our tests, it missed measured formation enthalpies by 0.06 eV per atom and volumes by 1.6% on average. Its competing phases and elements may have used any of our builds. Put on one zero, their energies agreed within 0.13 meV per atom in nine of ten, but about one magnetic run in fifty ended in another state."}, "notes": ["A learned potential took the relaxation's first steps, and DFT finished it. No distortion of lower symmetry was looked for, except any that an order of spins or orbitals brings, so the crystal may be unstable against one.", "The hull is built from a list of measured and predicted phases of these elements, in the same method. Most of those were relaxed by a learned potential and then loosely by DFT, which in a few left the potential's cell as it was.", "A label such as Gd1 counts that element's sites, in the structure's order.", "Our list of phases has no other structure of this formula, so none was compared.", "The gap in r²SCAN is typically 20 to 30% too narrow, by our tests.", "r²SCAN can choose the wrong magnetic order, or give one to a crystal that really has none."], "caution": "Some of these results are doubtful; see the notes after them.", "values": {"formation_energy_eV_per_atom": -1.933, "energy_above_hull_meV_per_atom": 0, "cohesive_energy_eV_per_atom": 5.3, "band_gap_eV": 2.51, "gap_is_direct": false, "least_direct_gap_eV": 2.63, "density_g_per_cm3": 4.98, "volume_Å3_per_atom": 21.37, "magnetic_order": "ferrimagnetic", "kind_of_order_is_decided_in_this_method": false, "net_moment_μB_per_formula_unit": 0.0, "dimensions_of_bonding": 3, "is_polar": true, "nearest_neighbours_Å": {"Si–S": 2.11, "Al–S": 2.2, "Gd–S": 2.76}, "neighbours": {"Gd1": "8 S at 2.76 to 3.23 Å", "Gd2": "8 S (7 at 2.76 to 2.91 and 1 at 3.54 Å) and 1 Al at 3.35 Å [1 more S at 4.10 Å]", "Al1": "4 S (1 at 2.20 and 3 at 2.25 Å) [AlS₄ tetrahedron, angles 105 to 114°]", "Al2": "6 S (3 at 2.44 and 3 at 2.47 Å) [AlS₆ octahedron, angles 87 to 93°]", "Si": "4 S (1 at 2.11 and 3 at 2.13 Å) [SiS₄ tetrahedron, angles 105 to 113°]", "S1 and S5": "1 Al at 2.20 to 2.25 Å and 3 Gd at 2.77 to 2.91 Å", "S2 and S6": "1 Si at 2.11 to 2.13 Å and 3 Gd at 2.83 to 3.05 Å", "S3": "1 Al at 2.44 Å and 4 Gd (2 at 2.76, 1 at 2.81 and 1 at 3.54 Å)", "S4": "1 Al at 2.47 Å and 4 Gd at 2.77 to 3.23 Å"}, "shortest_distances_of_other_pairs_Å": {"Gd–Si": 3.59}, "lowest_mixture_of_other_formulas": [{"formula": "Gd3AlS6", "space_group": "Cmc2_1", "share_of_atoms": 0.628, "formation_energy_eV_per_atom": -2.103, "structure_is_by_analogy": true}, {"formula": "Gd4Si3S12", "space_group": "P2_1/c", "share_of_atoms": 0.275, "formation_energy_eV_per_atom": -1.624, "structure_is_from": "the Materials Project"}, {"formula": "Gd3Al5S12", "space_group": "Ia-3d", "share_of_atoms": 0.097, "formation_energy_eV_per_atom": -1.685, "structure_is_from": "OQMD"}], "energy_above_that_mixture_meV_per_atom": -2}, "structure": {"cell": {"a": 9.836, "c": 5.866}, "sites": [["Gd", "3d", 0.1082, 0.2992, 0], ["Gd", "3d", 0.4681, 0.4358, 0.5163], ["Al", "1a", 0, 0, 0.5871], ["Al", "1b", "1/3", "2/3", 0.7116], ["Si", "1c", "2/3", "1/3", 0.0944], ["S", "1a", 0, 0, 0.212], ["S", "1c", "2/3", "1/3", 0.7347], ["S", "3d", 0.0983, 0.5727, 0.9449], ["S", "3d", 0.183, 0.4263, 0.4818], ["S", "3d", 0.2393, 0.1476, 0.7405], ["S", "3d", 0.4399, 0.1886, 0.2378]], "relaxed_in": "r²SCAN", "before_relaxation": {"source": "a guess, made by putting other elements into another crystal's structure, and relaxing or resizing it with learned potentials", "space_group": "P3", "cell": {"a": 9.784, "c": 6}, "sites": [["Gd", "3d", 0.1126, 0.2989, 0], ["Gd", "3d", 0.4715, 0.4369, 0.5147], ["Al", "1a", 0, 0, 0.5847], ["Al", "1b", "1/3", "2/3", 0.6918], ["Si", "1c", "2/3", "1/3", 0.0917], ["S", "1a", 0, 0, 0.2156], ["S", "1c", "2/3", "1/3", 0.7384], ["S", "3d", 0.0994, 0.5702, 0.9254], ["S", "3d", 0.1858, 0.4258, 0.4642], ["S", "3d", 0.2398, 0.145, 0.7389], ["S", "3d", 0.4393, 0.1891, 0.2338]]}}, "notes_on_the_results": {"notes": ["Through its 8 S, Gd1 shares faces with 2 Gd and 1 Al, edges with 4 Gd and 1 Al, and corners with 6 Gd, 2 Al and 1 Si. Through its 8 S, Gd2 shares faces with 2 Gd and 1 Al, edges with 4 Gd and 1 Si, and corners with 6 Gd, 2 Al and 1 Si. Through its 4 S, Al1 shares edges with 3 Gd, and corners with 6 Gd. Through its 6 S, Al2 shares faces with 6 Gd, and corners with 6 Gd. Through its 4 S, Si shares edges with 3 Gd, and corners with 6 Gd.", "The formation energy is relative to ferromagnetic hcp Gd, fcc Al, diamond Si and orthorhombic S₈.", "The relaxed crystal is itself among the listed phases, one built by analogy with a form of Y₆Al₂SiS₁₄.", "The magnetic order is undecided, since the lowest states are too close to rank with confidence. Its opposed Gd moments are equal, as in an antiferromagnet, and it counts as ferrimagnetic only because no symmetry relates their sites.", "The band gap runs from the top of the valence bands at Γ in the spin of the negative moments to the bottom of the conduction bands at a point near k = (0.61, −0.28, 0.03) in the other. The least direct gap within one spin lies at M. Here k is in the reciprocal axes of the conventional cell."]}, "run_times": {"relaxation_and_ground_state": ["The learned potential PET-OMat, first guess at the structure, which DFT may not use (23 atoms): 10 s on 4 vCPUs (Intel Xeon).", "r²SCAN single point, 3 runs (23 atoms, 24 k-points, spin-polarised): from 36 s (light settings) to 48 s on 4 vCPUs (Intel Xeon), summing to 2.0 min.", "r²SCAN single point, 19 runs (spin-polarised): from 14 s (23 atoms, 24 k-points, light settings) to 2.7 min (23 atoms, 128 k-points) on 16 vCPUs (Intel Xeon), summing to 10 min.", "r²SCAN relaxation (23 atoms, 24 k-points, spin-polarised, 8 steps): 29 s on 16 vCPUs (Intel Xeon).", "r²SCAN single point with band energies, 2 runs (23 atoms, 128 k-points, spin-polarised): 2.4 min (bands at 76 k-points) and 2.4 min (bands at 57 k-points) on 16 vCPUs (Intel Xeon).", "Together these used 4.3 vCPU-hours."]}}